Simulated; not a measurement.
{"title": "The resistivity that dilute Ti adds to Mo3Al", "method": "Plane-wave PAW DFT in our DFT code, at 570 eV with a Fermi–Dirac smearing of 0.1 eV. In a small cell of 64 sites, r²SCAN relaxed each defect from one or more shaken starts with no symmetry, and the lowest end was searched for lower electronic and magnetic states in each functional but LAK, which is run without spin, and only where r²SCAN finds no moment. A moment that gains under 0.01 eV is dropped. That form, and up to two within 0.2 eV of it, were then relaxed with their symmetry held in a large cell of 216 sites at the crystal's own lattice, which chose between them. The resistivity is that of a lone defect in the infinite metal, to all orders in the large cell's self-consistent potential (on 3×3×3 k-points), and is averaged over its equivalent sites and orientations. One at.% is one defect for each 100 of the crystal's atoms. PBEsol, RPBE and LAK take the same structure, scaled to their own volume of the crystal. It's the cold, dilute limit, with no phonons, clusters or Kondo effect, and with no spin–orbit coupling unless that is named.", "our tests": "In our r²SCAN tests on about ten symmetric defects in six good metals, a denser mesh or a smearing of 0.04 eV changed the resistivity by at most 2%, and a cell of half the size by at most 4% (or 5% for one very weak scatterer). On 28 impurities' places, about twice as many fresh starts of the same kinds found nothing lower by more than about 0.01 eV, but other kinds of start often did. The functionals' spread is no bound on the error. Where H, B, C, N, O, F, P, S, Cl or Ar stands for a host atom, it was also searched from farther off that site. That found a lower form or pair at about one site in five, as their records say. Other guests had that search only in a few roomy hosts. About 600 of the searched sites also had a wider search in VASP, which led to a still lower form or pair at about 4% of them, so some of the rest probably have one too.", "lab check": "This method passed its lab check on elemental metals. The main method differed from the measured residual resistivities of 67 solutes and vacancies, in 12 elemental metals, by 30% on average, where our limit for passing is 35%. The 6 vacancies were off by a factor of 1.6 on average (5 too high), and the 12 solutes in cobalt by a factor of 1.6 on average (11 too low). The worst was a magnetic solute, too low by a factor of 4.9 in r²SCAN, but within a quarter in three other functionals. The main method differed from 6 less certain values, among them Ru's only two, by a factor of 2.3 on average. We found no measurement for Rh, Ir or a compound.", "host": {"formula": "Mo3Al", "structure": "A15", "space group": "Pm-3n (223)", "a, b and c in r²SCAN, Å": [4.947, 4.947, 4.947]}, "defects": [{"defect": "Ti on the Al site", "the added resistivity in the dilute limit, in µΩ·cm per at.%, as a mean over directions": {"r²SCAN": 15.6, "PBEsol": 14.7, "RPBE": 15.6, "LAK": 17.6}, "the methods' range, as % of their mean": 18, "that resistivity from the small cell, in r²SCAN": {"relaxed": 15.2, "with the host's atoms left on their sites": 15.6}, "the relaxed defect, in r²SCAN": {"nearest atoms' distances from it, Å (and those of their sites in the perfect crystal)": ["12 Mo at 2.78 (2.77)"], "largest move of a host atom, Å": 0.02, "swelling of the crystal at a fixed number of sites, Å³, from the stress": 3.0, "Bader charge, e": 1.21, "host atoms' median Bader charges, e": {"Al": 1.17, "Mo": -0.39}}, "search": {"starts": 1}}, {"defect": "Ti on the Mo site", "the added resistivity in the dilute limit, in µΩ·cm per at.%, as a mean over directions": {"r²SCAN": 6.43, "PBEsol": 6.28, "RPBE": 6.48, "LAK": 6.72}, "the methods' range, as % of their mean": 7, "that resistivity from the small cell, in r²SCAN": {"relaxed": 6.52, "with the host's atoms left on their sites": 6.46}, "the relaxed defect, in r²SCAN": {"nearest atoms' distances from it, Å (and those of their sites in the perfect crystal)": ["2 Mo at 2.47 (2.47)", "4 Al at 2.76 (2.77)", "8 Mo at 3.03 (3.03)"], "largest move of a host atom, Å": 0.01, "swelling of the crystal at a fixed number of sites, Å³, from the stress": 0.7, "Bader charge, e": 1.15, "host atoms' median Bader charges, e": {"Al": 1.17, "Mo": -0.39}}, "search": {"starts": 1}}], "where it sits": {"about": "Each place's energy over the lowest one's, in eV, with any host atom that it replaces returned to the crystal. Vibrations are left out, and this doesn't say how much dissolves. The energies depend on the host's chemical potentials, and are given at the two outer bounds, where one of its own point defects costs nothing. A compound that forms a second phase first can stop an eV or more short of either. A functional is left out if those defects lack it, or if in it they would form by themselves. A place that is lowest at both bounds is lowest at any composition, and otherwise these don't settle it.", "at the bound that is rich in Mo": {"on the Al site": {"r²SCAN": 0.0, "PBEsol": 0.0, "RPBE": 0.0}, "on the Mo site": {"r²SCAN": 0.67, "PBEsol": 0.64, "RPBE": 0.59}}, "at the bound that is rich in Al": {"on the Al site": {"r²SCAN": 2.09, "PBEsol": 2.08, "RPBE": 1.93}, "on the Mo site": {"r²SCAN": 0.0, "PBEsol": 0.0, "RPBE": 0.0}}, "halfway between those": {"on the Al site": {"r²SCAN": 0.71, "PBEsol": 0.72, "RPBE": 0.67}, "on the Mo site": {"r²SCAN": 0.0, "PBEsol": 0.0, "RPBE": 0.0}}}, "series": ["The resistivity of Ti in place of an atom in conductors for wiring", "The resistivity of foreign atoms on the Al site of Mo3Al", "The resistivity of foreign atoms on the Mo site of Mo3Al"], "structures, in r²SCAN": {"crystal": {"primitive vectors, Å": [[4.9469, 0.0, 0.0], [0.0, 4.9469, 0.0], [0.0, 0.0, 4.9469]], "atoms, Å": ["Al 0 0 0", "Al 2.4735 2.4735 2.4735", "Mo 1.2367 0 2.4735", "Mo 3.7102 0 2.4735", "Mo 0 2.4735 1.2367", "Mo 0 2.4735 3.7102", "Mo 2.4735 3.7102 0", "Mo 2.4735 1.2367 0"], "supercell, in primitive vectors": [[3, 0, 0], [0, 3, 0], [0, 0, 3]]}, "Ti on the Al site": {"place in the crystal, Å": [0.0, 0.0, 0.0], "nearest atoms, from there": ["Ti 0 0 0", "Mo 1.233 0 2.492", "Mo 0 2.492 1.233", "Mo 2.492 1.233 0", "Mo 1.233 0 -2.492", "Mo 0 2.492 -1.233", "Mo 0 -2.492 1.233", "Mo 2.492 -1.233 0", "Mo 0 -2.492 -1.233", "Mo -1.233 0 2.492", "Mo -2.492 1.233 0", "Mo -1.233 0 -2.492", "Mo -2.492 -1.233 0", "Al 2.475 2.475 2.475", "Al 2.475 2.475 -2.475", "Al 2.475 -2.475 2.475", "Al 2.475 -2.475 -2.475", "Al -2.475 2.475 2.475", "Al -2.475 2.475 -2.475", "Al -2.475 -2.475 2.475", "Al -2.475 -2.475 -2.475"]}, "Ti on the Mo site": {"place in the crystal, Å": [1.237, 0.0, 2.473], "nearest atoms, from there": ["Ti 0 0 0", "Mo 2.475 0 0", "Mo -2.475 0 0", "Al -1.232 0 -2.469", "Al 1.232 2.469 0", "Al -1.232 0 2.469", "Al 1.232 -2.469 0", "Mo -1.243 2.476 -1.238", "Mo -1.243 2.476 1.238", "Mo 1.243 1.238 -2.476", "Mo 1.243 1.238 2.476", "Mo -1.243 -2.476 -1.238", "Mo -1.243 -2.476 1.238", "Mo 1.243 -1.238 -2.476", "Mo 1.243 -1.238 2.476", "Al 3.711 0 -2.473", "Al 3.711 0 2.473", "Al -3.711 2.473 0", "Al -3.711 -2.473 0", "Mo 3.706 2.476 -1.239", "Mo 3.706 2.476 1.239", "Mo 3.706 -2.476 -1.239", "Mo 3.706 -2.476 1.239", "Mo -3.706 1.239 -2.476", "Mo -3.706 1.239 2.476", "Mo -3.706 -1.239 -2.476", "Mo -3.706 -1.239 2.476"]}}, "run_times": ["r²SCAN relaxation of the perfect crystal in our DFT code (8 atoms): 12 s on 8 vCPUs (AMD EPYC).", "r²SCAN relaxations from several starts, without symmetry, in our DFT code, 2 runs (64 atoms): 323 to 341 s each on 16 vCPUs (AMD EPYC).", "r²SCAN search for lower electronic states in our DFT code, 2 runs (64 atoms): 303 to 510 s each on 16 vCPUs (Intel Xeon 6975P-C).", "PBEsol stresses of the perfect crystal, for its volume, in our DFT code (8 atoms): 11 s on 8 vCPUs (AMD EPYC).", "PBEsol search for lower electronic states in our DFT code, 2 runs (64 atoms): 180 to 383 s each on 16 vCPUs (AMD EPYC 9755).", "RPBE stresses of the perfect crystal, for its volume, in our DFT code (8 atoms): 11 s on 8 vCPUs (AMD EPYC).", "RPBE search for lower electronic states in our DFT code, 2 runs (64 atoms): 199 to 263 s each on 16 vCPUs (Intel Xeon, Intel Xeon 6975P-C).", "r²SCAN relaxation in our DFT code, 2 runs (216 atoms): 231 to 349 s each on 16 vCPUs (AMD EPYC 9R45, Intel Xeon).", "r²SCAN residual resistivity in our DFT code, 6 runs (64 to 216 atoms): 88 to 1,018 s each on 16 vCPUs (AMD EPYC 9755, Intel Xeon, Intel Xeon 6975P-C).", "PBEsol residual resistivity in our DFT code, 2 runs (216 atoms): 626 to 923 s each on 16 vCPUs (AMD EPYC 9755).", "RPBE residual resistivity in our DFT code, 2 runs (216 atoms): 303 to 576 s each on 16 vCPUs (AMD EPYC, Intel Xeon Platinum 8488C).", "LAK stresses of the perfect crystal, for its volume, in our DFT code (8 atoms): 19 s on 8 vCPUs (AMD EPYC).", "LAK residual resistivity in our DFT code, 2 runs (216 atoms): 284 to 1,144 s each on 16 vCPUs (AMD EPYC, Intel Xeon).", "r²SCAN single point on the perfect supercell in our DFT code, 2 runs (64 to 216 atoms): 9 to 62 s each on 16 vCPUs (AMD EPYC).", "PBEsol single point on the perfect supercell in our DFT code (216 atoms): 30 s on 16 vCPUs (AMD EPYC).", "RPBE single point on the perfect supercell in our DFT code (216 atoms): 44 s on 16 vCPUs (AMD EPYC).", "r²SCAN stresses of the perfect crystal, for its volume, in our DFT code (8 atoms): 13 s on 8 vCPUs (AMD EPYC)."]}